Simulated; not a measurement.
{"formula": "Ca7Co4Sn13", "space_group": "P4/m", "property": "Mössbauer parameters", "of": {"nucleus": "119Sn"}, "method": {"name": "r²SCAN", "program": "dft", "known_error": "In our tests its isomer shifts missed 27 measured ones by 0.12 mm/s on average, and its splittings were typically a quarter off, and too large for tin(II)."}, "notes": ["The parameters are for atoms at rest. Velocities are for the γ ray of 23.87 keV. The splitting has the sign of eQVzz, for the excited level's tabulated quadrupole moment Q of −132 mb (Stone, IAEA, INDC(NDS)-0833, 2021). A site's number counts its element's sites in the structure's order.", "The hyperfine field rests on the calculated magnetic order, leaves out its orbital and dipolar parts, and isn't given as a value. At Sb in Pd₂MnSb it was 15% too large (Phys. Rev. C 13, OSTI 7362589).", "The isomer shift is against CaSnO₃ or SnO₂, from the density at the nucleus by a straight line that is fitted to the measured shifts of 27 sites. How well it ranks similar crystals hasn't been tested.", "Spin–orbit coupling is left out, which can move the gradients at and beside Sn. In our tests it moved some heavy elements' by next to nothing, and Bi's in Bi₂Se₃ by over half.", "The gradients are those of the magnetic state, whose order, uneven filling of the orbitals or slight distortion can give a site a gradient or an asymmetry that the structure's symmetry forbids.", "The remaining notes are on the crystal's structure and ground state.", "r²SCAN puts the magnetic metals Cr, Fe and Co too low in energy beside many of their compounds, so one that has been made can seem unstable, most of all where that element is among its competing phases."], "caution": "The crystal's structure or ground state is in some doubt; see the notes after the results.", "structure": {"cell": {"a": 11.145, "c": 4.609}, "sites": [["Ca", "1a", 0, 0, 0], ["Ca", "2f", 0, 0.5, 0.5], ["Ca", "4k", 0.3301, 0.3383, 0.5], ["Co", "4j", 0.1176, 0.7247, 0], ["Sn", "1c", 0.5, 0.5, 0], ["Sn", "4j", 0.1116, 0.281, 0], ["Sn", "4j", 0.2119, 0.5213, 0], ["Sn", "4k", 0.0765, 0.8042, 0.5]], "relaxed_in": "r²SCAN", "starting_structure": "a guess, made by putting other elements into another crystal's structure, and relaxing or resizing it with learned potentials"}, "values": {"sites": {"Sn1": {"isomer_shift_mm_per_s": 2.13, "quadrupole_splitting_mm_per_s": 1.93, "Vzz_1e21_V_per_m2": -23.3, "asymmetry": 0, "Vzz_axis": "along c", "contact_hyperfine_field_T": null}, "Sn2": {"isomer_shift_mm_per_s": 1.99, "quadrupole_splitting_mm_per_s": 1.8, "Vzz_1e21_V_per_m2": -20.9, "asymmetry": 0.49, "Vzz_axis": "at right angles to c", "contact_hyperfine_field_T": null}, "Sn3": {"isomer_shift_mm_per_s": 2.02, "quadrupole_splitting_mm_per_s": -1.4, "Vzz_1e21_V_per_m2": 16.6, "asymmetry": 0.31, "Vzz_axis": "at right angles to c", "contact_hyperfine_field_T": null}, "Sn4": {"isomer_shift_mm_per_s": 2.11, "quadrupole_splitting_mm_per_s": -2.21, "Vzz_1e21_V_per_m2": 25.9, "asymmetry": 0.43, "Vzz_axis": "at right angles to c", "contact_hyperfine_field_T": null}}, "mean_isomer_shift_mm_per_s": 2.04}, "ground_state": {"method": "r²SCAN", "program": "dft", "energy_above_hull_meV_per_atom": 68, "magnetic_order": "antiferromagnetic"}, "notes_on_the_results": {"notes": ["At Sn1 the calculation gives a contact hyperfine field of zero.", "At Sn2 the calculation gives a contact hyperfine field of size 3.1 T.", "At Sn3 the calculation gives a contact hyperfine field of size 1.0 T.", "At Sn4 the calculation gives a contact hyperfine field of zero.", "By Löwdin's projections, Sn1's valence shell holds 1.47 s and 2.91 p electrons, of which the p orbital along the axis of Vzz holds 1.24 electrons, and the two across it 0.84 each on average; Sn2's valence shell holds 1.44 s and 2.81 p electrons, of which the p orbital along the axis of Vzz holds 1.07 electrons, and the two across it 0.87 each on average; Sn4's valence shell holds 1.48 s and 2.79 p electrons, of which the p orbital along the axis of Vzz holds 0.76 electrons, and the two across it 1.02 each on average. These counts move charge from anions to cations, so they compare only between sites with like neighbours, and to about 0.03 electron. In our tests such counts followed large changes of a gradient, but not always those of about 10%. In a few test crystals an s electron was worth about +3.6 mm/s of shift, and a p electron −0.4.", "The remaining notes are on the crystal's structure and ground state.", "Only some starts reach its moments, and DFT often gives such a metal moments that the real one lacks, so this one's may not be real."]}, "run_times": {"this_property": ["r²SCAN single point with electric field gradients, 2 runs (48 atoms, spin-polarised): 70 s (54 k-points) and 2.6 min (96 k-points) on 16 vCPUs (AMD EPYC).", "r²SCAN single point (48 atoms, 96 k-points, spin-polarised): 7.1 min on 16 vCPUs (Intel Xeon).", "Together these used 2.9 vCPU-hours."]}}